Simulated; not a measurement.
{"formula": "C2S2Cl4", "space_group": "P2_1/c", "property": "spin–orbit splittings at the band edges", "method": {"name": "r²SCAN with spin–orbit coupling", "program": "dft", "known_error": "In our tests on 11 semiconductors with no atom heavier than tellurium, r²SCAN's split-off energies were typically 5% under the measured ones (in Carrier and Wei, arXiv:cond-mat/0403409), while its gaps are usually too narrow, and its spin splittings have had only one test against measurement (Sakano et al., arXiv:1205.3005)."}, "notes": ["The bands, and so the gap, were made self-consistent with spin–orbit coupling, with no atom moved.", "The crystal has an inversion, which with time reversal keeps every level twofold, so no band's spins are split.", "Coordinates of k are in the reciprocal axes of the conventional cell.", "The remaining notes are on the crystal's structure and ground state.", "In a crystal of molecules, the gap in r²SCAN+rVV10 was typically 35 to 45% narrower than by G₀W₀ in our tests."], "structure": {"cell": {"a": 6.296, "b": 5.929, "c": 9.292, "beta": 98.71}, "sites": [["C", "4e", 0.1713, 0.086, 0.0499], ["S", "4e", 0.0842, 0.5669, 0.3814], ["Cl", "4e", 0.2539, 0.1325, 0.5219], ["Cl", "4e", 0.3851, 0.5501, 0.6664]], "relaxed_in": "r²SCAN+rVV10", "starting_structure": "a calculated one from the Materials Project"}, "values": {"r²SCAN_gap_without_the_coupling_eV": 3.15, "r²SCAN_gap_with_the_coupling_eV": 3.15, "valence_top_at": "near k = (0.33, 0, 0.42)", "conduction_bottom_at": "near k = (0.02, 0.38, −0.04)", "valence_spin_splitting_meV": 0, "valence_spin_splitting_coefficient_α_eV_Å": 0, "conduction_spin_splitting_meV": 0, "conduction_spin_splitting_coefficient_α_eV_Å": 0}, "ground_state": {"method": "r²SCAN+rVV10", "program": "dft", "energy_above_hull_meV_per_atom": 214, "magnetic_order": "none"}, "notes_on_the_results": {"notes": ["Without the coupling, neither edge is a threefold level that lies clear of the other bands, so no split-off energy is given."]}, "run_times": {"this_property": ["r²SCAN single point (16 atoms, 24 k-points): 9 s on 4 vCPUs (Intel Xeon).", "r²SCAN single point (16 atoms, 120 k-points): 4 s on 16 vCPUs (AMD EPYC).", "r²SCAN single point with band energies (16 atoms, 24 k-points, bands at 77 k-points): 10 s on 16 vCPUs (Intel Xeon).", "r²SCAN single point with band energies, 2 runs (16 atoms, 24 k-points): 12 s (bands at 10 k-points) and 16 s (bands at 26 k-points) on 4 vCPUs (Intel Xeon).", "r²SCAN+SOC single point with band energies (16 atoms, 24 k-points, with a search for the band edges over many further k-points): 13 s on 16 vCPUs (Intel Xeon).", "Together these used 9.7 vCPU-minutes."]}}